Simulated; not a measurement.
{"formula": "HgBeSe2", "space_group": "Pna2_1", "property": "lattice thermal conductivity", "of": {"temperature_K": 600}, "method": {"name": "the phonons' Boltzmann equation with three-phonon, four-phonon and isotope scattering, and wave-like tunnelling between branches, on forces from r²SCAN", "program": "The DFT code, phono3py 4.13 and FourPhonon 1.3, with our own scripts for the force constants", "known_error": "In our tests near 300 K, some in PBEsol, crystals that were too anharmonic for this method or had imaginary modes came out at 0.3 to 4 times the measured value."}, "notes": ["Hg and Be are ordered here on sites with like surroundings, over which a real sample may mix them at random. The conductivity is the ordered model's. Scattering by disorder is left out, so the disordered alloy's may be several times lower, above all where it mixes unlike masses.", "An element's sites are numbered in the order in which the structure lists them.", "Wavevectors q are in the reciprocal axes of the conventional cell.", "The values leave out spin–orbit coupling.", "The remaining notes are on the crystal's structure and ground state.", "The gap in r²SCAN is typically 20 to 30% too narrow, by our tests.", "With spin–orbit coupling a gap in r²SCAN is usually too narrow, so it needn't be nearer the real one than the gap without."], "caution": "Some of these results are doubtful; see the notes after them.", "structure": {"cell": {"a": 6.797, "b": 8.027, "c": 6.567}, "sites": [["Hg", "4a", 0.0879, 0.1249, 0], ["Be", "4a", 0.0712, 0.6256, 0.0068], ["Se", "4a", 0.0536, 0.5962, 0.6653], ["Se", "4a", 0.1103, 0.1527, 0.5978]], "relaxed_in": "r²SCAN", "starting_structure": "a calculated one from the Alexandria database"}, "values": {"conductivity_W_per_m_K": null}, "ground_state": {"method": "r²SCAN", "program": "dft", "energy_above_hull_meV_per_atom": 30, "magnetic_order": "none"}, "notes_on_the_results": {"notes": ["The conductivity isn't settled, since in displacements as large as thermal motion's at 600 K the cubic forces are 30.5% of the harmonic ones, and we trust force constants of the lattice at rest only up to 30%. Its phonons' widths are on average 6.5% of their frequencies. The fitted force constants give no imaginary phonon.", "The solution itself came to 0.65 W/(m K), as a mean over directions. That and the figures below may be far off, and count as no values. In our tests, crystals that were too anharmonic mostly came out at 0.4 to 0.9 times their measured conductivities, but CuI at 4 times. The force constants were fitted to the forces in 86 randomly displaced supercells, with Born charges found by perturbation theory with r²SCAN.", "By direction, the solution came to 0.64 W/(m K) along a, 0.67 along b and 0.64 along c.", "The heat capacity is 1.79 MJ/(m³ K). In displacements as large as classical thermal motion's, the cubic forces are 30% of the harmonic ones. The strongest bonds set that figure, which says little of a loosely held atom. Over all the modes, most of which carry little heat, the phonons' widths are on average 6.5% of their frequencies. Four-phonon collisions make 31% of the scattering of those that carry the heat.", "Half of the heat is carried by phonons below 23 cm⁻¹, and nine tenths below 125, in a spectrum that reaches 509 and whose widest gap runs from 203 to 415. Half is carried by free paths of over 29 nm, in modes that hold 0.19% of the heat capacity. Half is carried by phonons that are faster than 1.6 km/s, and half by those that live longer than 15 ps. These medians follow whichever modes still carry the heat, so more scattering can raise them.", "By frequency, in steps of 20 cm⁻¹ from zero, the shares of the heat are 44, 29, 10, 0, 2, 4, 4, 1 and 2%, with 4% above 180. By branch, counted from the lowest at each wavevector, the first 6 carry 31, 26, 13, 1, 2 and 1%, and the other 42 together 26%.", "These are the 8 modes with the largest shares of the heat on this mesh of 441 wavevectors, each with its number of equivalent wavevectors, its frequency, speed and lifetime, and their joint share: branch 2 at q = (0, 1/7, 0), ×2, 12 cm⁻¹, 1.9 km/s, 72 ps, 5.0%; branch 1 at q = (0, 1/7, 0), ×2, 11 cm⁻¹, 1.8 km/s, 75 ps, 4.9%; branch 3 at q = (1/7, 0, 0), ×2, 25 cm⁻¹, 3.0 km/s, 21 ps, 4.4%; branch 1 at q = (1/7, 0, 0), ×2, 13 cm⁻¹, 1.8 km/s, 54 ps, 4.1%; branch 3 at q = (0, 1/7, 0), ×2, 23 cm⁻¹, 3.6 km/s, 15 ps, 3.8%; branch 1 at q = (1/7, 0, 1/9), ×4, 17 cm⁻¹, 1.6 km/s, 36 ps, 3.6%; branch 2 at q = (1/7, 0, 0), ×2, 14 cm⁻¹, 1.8 km/s, 47 ps, 3.5%; branch 2 at q = (0, 0, 1/9), ×2, 10 cm⁻¹, 1.7 km/s, 61 ps, 3.2%. The modes nearest Γ also stand for the longer waves that the mesh misses, so their shares, and those of the lowest frequencies, depend on the mesh. The four-phonon rates are sampled at random, so the lifetime and share of a mode that is scattered mostly that way can be far off.", "It would be 40% higher without four-phonon scattering, the same with one isotope of each element, and the same by relaxation times. Tunnelling between modes gives 28% of it, or 0.18 W/(m K), which is left out of the shares of the heat above. Our own correction for the longest sound waves, which phono3py's mesh samples poorly, gives 16% of the conductivity. In grains of 100 nm, whose walls scatter every phonon, it is 0.51 W/(m K), or 78% as much. That includes 0.18 W/(m K) of tunnelling, which was calculated again with the walls' scattering added to the modes' widths. Of the heat in those grains, tunnelling aside, half is carried below 25 cm⁻¹ and nine tenths below 144, and the lowest three branches carry 59%. With tunnelling, the conductivity within such a grain is 0.50 W/(m K) along a, 0.51 along b and 0.52 along c. Tunnelling isn't calculated again for the mean values without four-phonon scattering and with one isotope of each element, but is held at 0.18 W/(m K).", "By the fitted force constants, the lowest optical mode at Γ is 31 cm⁻¹, with 84% of its kinetic energy on Hg and 16% on Se (13% on Se2); and the lowest mode of the waves that double the cell, at q = (1/2, 0, 0), is 28 cm⁻¹, with 80% of its kinetic energy on Hg and 20% on Se (11% on Se2). Under 40 cm⁻¹ the fit can be off by tens of cm⁻¹, and can hide a weak instability. A mode can be low because its atoms are heavy, so these shares needn't show which atom is held most loosely.", "At 600 K its phonons are strongly damped. Heat then also shifts their frequencies, which is left out, and can change the value by a third or more.", "A separate calculation of its harmonic spectrum, by frozen waves, found no imaginary mode at its own wavevectors."]}, "run_times": {"this_property": ["Drawing of randomly displaced supercells: 2 s on 4 vCPUs (AMD EPYC).", "r²SCAN single point, 90 runs: from 9 s (48 atoms, 6 k-points) to 58 s (80 atoms, 9 k-points) on 16 vCPUs (AMD EPYC), summing to 33 min.", "r²SCAN DFPT permittivity and Born charges with their ground state (16 atoms, 72 k-points, further k-points of its own for the field's response): 77 s on 16 vCPUs (AMD EPYC).", "phono3py and FourPhonon, phonon Boltzmann transport with three-phonon scattering and randomly sampled four-phonon processes, after a fit of force constants to given forces (16 atoms, 441 three-phonon q-points): 2.6 min on 16 vCPUs (AMD EPYC).", "Together these used 9.8 vCPU-hours."]}}